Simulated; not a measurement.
{"material": "monolayer MoS₂ on V(110)", "family": "contacts to monolayer semiconductors", "design": {"channel": "MoS2", "contact": "V", "face": null}, "system": "monolayer MoS₂ on V(110)", "channel": "MoS₂", "contact": "V", "contact_structure": "bcc", "contact_face": "(110)", "method": "One unstrained sheet on a slab of the contact, relaxed in r²SCAN+rVV10 by our DFT code, with 0.1 eV of Gaussian smearing, from a structure that the learned potential PET-MAD had chosen and relaxed. The free sheet's HSE06 band edges, with spin–orbit shifts from r²SCAN in VASP, are placed by the electrostatic potential at the sheet's innermost atoms. The values are the cells' weighted mean.", "check_against_measurements": {"summary": "Against published spectra of 18 monolayers on clean conductors (such as those of Bruix et al.), hole barriers were 0.20 eV off (root mean square, and 0.64 at worst), and the change from one channel to another 0.13 eV off, while three monolayer transistors' electron barriers (Xing et al. and Liu et al.) were 0.16 to 0.63 eV under the calculated ones. The change from one contact to another is much less sure: in those spectra it was 0.23 eV off, no better than predicting no change (0.20), and in devices, mostly of thicker flakes that were calculated as one sheet, it was 0.34 eV off against 0.42, a gain that rests on one laboratory's series, with only 5 of 14 large calculated changes measured at half their size or more. One more measured contact gave no result, as its relaxation didn't settle. A later comparison, with one spectrum each of MoSSe, WSSe, PtTe₂, phosphorene, arsenene and PbI₂ (such as that of Sakano et al.), was worse: their hole barriers were 0.38 eV off (0.73 for phosphorene), and a change of channel 0.41 eV, against 0.73 for predicting none. Beyond those, only the dichalcogenides of Mo and W, PtSe₂, InSe and GaSe were compared. The other properties, the metallic compounds and most of the other contacts weren't.", "properties": {"electron barrier": {"bar": "missed, with an error of 0.23 eV in a change of contact in spectra, against 0.20 for predicting no change, though it met the bar in devices and, over all the spectra, for a change of channel", "least_change_taken_as_resolved": "0.45 eV"}, "hole barrier": {"bar": "missed, with an error of 0.23 eV in a change of contact in spectra, against 0.20 for predicting no change, though it met the bar in devices and, over all the spectra, for a change of channel", "least_change_taken_as_resolved": "0.45 eV"}}, "failed": {"a barrier's change between two contacts, against spectra": "an error in a change of 0.23 eV, against a bar of 0.40 and 0.20 for predicting no change, though it beat that against devices"}}, "limits": "This is an ideal, clean and static contact to an undoped sheet, unlike a metal that is evaporated straight onto one. The free sheet's edges are moved rigidly, which leaves out the contact's screening of the gap and the mixing of their states. Barriers read from transistors can be far lower. Only pure Fe, Co and Ni have spin, and no charge density wave is looked for, though a contact's free top layer can relax into one. The sheet can shift one thin slab's work function by up to about 0.3 eV.", "caution": "Some of these results are doubtful; see the notes after them.", "definitions": "The electron barrier is the sheet's conduction edge less the Fermi level, and the hole barrier the Fermi level less its valence edge. The spacing is between the two facing planes of atoms. The work of separation parts the two without letting either relax.", "free_sheet": {"structure": "2H", "lattice_A": [3.172, 3.172], "ionisation_energy_eV": 6.305, "electron_affinity_eV": 4.228}, "values": {"electron_barrier_eV": 0.902, "hole_barrier_eV": 1.175, "work_function_of_slab_underside_eV": 4.937, "vacuum_level_change_on_adding_sheet_eV": 0.051, "rigid_work_of_separation_J_per_m2": 2.445, "spacing_between_outer_planes_A": 2.013}, "cells": [{"contact_thickness": "5 planes", "contact_strains": [0.0393, -0.0254], "area_A2": 69.72, "weight": 0.5, "values": {"electron_barrier_eV": 0.897, "hole_barrier_eV": 1.18, "work_function_of_slab_underside_eV": 4.943, "vacuum_level_change_on_adding_sheet_eV": 0.042, "rigid_work_of_separation_J_per_m2": 2.437, "spacing_between_outer_planes_A": 2.014}, "largest_force_eV_per_A": 0.022, "structure_from_learned_potential": {"cell_A": [[6.345, 0.0, 0.0], [0.0, 10.989, 0.0], [0.0, 0.0, 27.618]], "symbols": ["Mo", "S", "S", "Mo", "S", "S", "Mo", "S", "S", "Mo", "S", "S", "Mo", "S", "S", "Mo", "S", "S", "Mo", "S", "S", "Mo", "S", "S", "V", "V", "V", "V", "V", "V", "V", "V", "V", "V", "V", "V", "V", "V", "V", "V", "V", "V", "V", "V", "V", "V", "V", "V", "V", "V", "V", "V", "V", "V", "V", "V", "V", "V", "V", "V", "V", "V", "V", "V", "V", "V", "V", "V", "V", "V", "V", "V", "V", "V", "V", "V", "V", "V", "V"], "positions_A": [[4.475, 4.653, 19.064], [4.492, 6.469, 20.592], [4.579, 6.459, 17.285], [7.63, 4.66, 19.117], [7.633, 6.521, 20.618], [7.651, 6.4, 17.45], [6.052, 7.355, 19.017], [5.978, 9.247, 20.452], [6.054, 9.334, 17.115], [4.391, 10.172, 18.924], [4.4, 11.908, 20.542], [4.304, 11.962, 17.195], [9.242, 7.292, 19.018], [9.184, 9.215, 20.471], [9.143, 9.108, 17.348], [7.578, 10.177, 18.961], [7.565, 11.938, 20.555], [7.555, 12.026, 17.336], [5.962, 12.814, 19.01], [6.015, 14.641, 20.593], [6.074, 14.716, 17.439], [9.172, 12.856, 19.034], [9.244, 14.68, 20.613], [9.195, 14.74, 17.528], [0.07, 0.034, 15.376], [2.369, 1.035, 15.288], [0.598, 3.0, 15.348], [4.661, 2.065, 15.214], [2.876, 3.993, 15.245], [1.134, 5.978, 15.208], [5.167, 4.959, 15.45], [3.39, 7.039, 15.36], [1.699, 9.06, 15.279], [5.73, 7.887, 15.357], [4.1, 10.029, 15.546], [6.056, 9.491, 13.258], [2.019, 10.49, 13.258], [0.288, 1.498, 13.258], [4.326, 0.5, 13.258], [2.596, 2.498, 13.258], [0.865, 4.496, 13.258], [4.903, 3.496, 13.258], [3.172, 5.495, 13.258], [1.442, 7.493, 13.258], [5.479, 6.494, 13.258], [3.749, 8.492, 13.258], [5.768, 7.992, 11.134], [1.73, 8.991, 11.134], [0.0, 0.0, 11.134], [4.037, 9.99, 11.134], [2.307, 0.999, 11.134], [0.577, 2.997, 11.134], [4.614, 1.998, 11.134], [2.884, 3.996, 11.134], [1.154, 5.994, 11.134], [5.191, 4.995, 11.134], [3.461, 6.993, 11.134], [5.479, 6.494, 8.964], [1.442, 7.493, 8.964], [6.056, 9.491, 8.964], [3.749, 8.492, 8.964], [2.019, 10.49, 8.964], [0.288, 1.498, 8.964], [4.326, 0.5, 8.964], [2.596, 2.498, 8.964], [0.865, 4.496, 8.964], [4.903, 3.496, 8.964], [3.172, 5.495, 8.964], [5.191, 4.995, 7.0], [1.154, 5.994, 7.0], [5.768, 7.992, 7.0], [3.461, 6.993, 7.0], [1.73, 8.991, 7.0], [0.0, 0.0, 7.0], [4.037, 9.99, 7.0], [2.307, 0.999, 7.0], [0.577, 2.997, 7.0], [4.614, 1.998, 7.0], [2.884, 3.996, 7.0]]}, "structure_after_dft": {"cell_A": [[6.345, 0.0, 0.0], [0.0, 10.989, 0.0], [0.0, 0.0, 27.618]], "symbols": ["Mo", "S", "S", "Mo", "S", "S", "Mo", "S", "S", "Mo", "S", "S", "Mo", "S", "S", "Mo", "S", "S", "Mo", "S", "S", "Mo", "S", "S", "V", "V", "V", "V", "V", "V", "V", "V", "V", "V", "V", "V", "V", "V", "V", "V", "V", "V", "V", "V", "V", "V", "V", "V", "V", "V", "V", "V", "V", "V", "V", "V", "V", "V", "V", "V", "V", "V", "V", "V", "V", "V", "V", "V", "V", "V", "V", "V", "V", "V", "V", "V", "V", "V", "V"], "positions_A": [[4.436, 4.59, 18.984], [4.463, 6.44, 20.506], [4.517, 6.431, 17.293], [7.61, 4.6, 19.064], [7.599, 6.474, 20.549], [7.615, 6.368, 17.422], [6.035, 7.356, 18.948], [5.954, 9.218, 20.416], [6.011, 9.282, 17.114], [4.347, 10.1, 18.863], [4.393, 11.879, 20.463], [4.292, 11.939, 17.158], [9.205, 7.312, 18.965], [9.167, 9.185, 20.466], [9.109, 9.093, 17.31], [7.588, 10.129, 18.953], [7.563, 11.92, 20.522], [7.56, 11.974, 17.334], [5.984, 12.808, 18.97], [5.995, 14.629, 20.54], [6.055, 14.671, 17.363], [9.144, 12.86, 18.994], [9.221, 14.67, 20.576], [9.162, 14.696, 17.443], [0.078, 0.04, 15.327], [2.347, 1.052, 15.281], [0.593, 3.025, 15.282], [4.674, 2.034, 15.183], [2.85, 3.973, 15.158], [1.118, 6.016, 15.155], [5.133, 4.964, 15.388], [3.391, 7.021, 15.337], [1.724, 9.078, 15.231], [5.74, 7.894, 15.319], [4.105, 10.011, 15.532], [6.056, 9.491, 13.225], [2.019, 10.49, 13.225], [0.288, 1.498, 13.225], [4.326, 0.5, 13.225], [2.596, 2.498, 13.225], [0.865, 4.496, 13.225], [4.903, 3.496, 13.225], [3.172, 5.495, 13.225], [1.442, 7.493, 13.225], [5.479, 6.494, 13.225], [3.749, 8.492, 13.225], [5.768, 7.992, 11.145], [1.73, 8.991, 11.145], [0.0, 0.0, 11.145], [4.037, 9.99, 11.145], [2.307, 0.999, 11.145], [0.577, 2.997, 11.145], [4.614, 1.998, 11.145], [2.884, 3.996, 11.145], [1.154, 5.994, 11.145], [5.191, 4.995, 11.145], [3.461, 6.993, 11.145], [5.479, 6.494, 9.044], [1.442, 7.493, 9.044], [6.056, 9.491, 9.044], [3.749, 8.492, 9.044], [2.019, 10.49, 9.044], [0.288, 1.498, 9.044], [4.326, 0.5, 9.044], [2.596, 2.498, 9.044], [0.865, 4.496, 9.044], [4.903, 3.496, 9.044], [3.172, 5.495, 9.044], [5.191, 4.995, 7.069], [1.154, 5.994, 7.069], [5.768, 7.992, 7.069], [3.461, 6.993, 7.069], [1.73, 8.991, 7.069], [0.0, 0.0, 7.069], [4.037, 9.99, 7.069], [2.307, 0.999, 7.069], [0.577, 2.997, 7.069], [4.614, 1.998, 7.069], [2.884, 3.996, 7.069]]}}, {"contact_thickness": "6 planes", "contact_strains": [0.0393, -0.0254], "area_A2": 69.72, "weight": 0.5, "values": {"electron_barrier_eV": 0.908, "hole_barrier_eV": 1.17, "work_function_of_slab_underside_eV": 4.931, "vacuum_level_change_on_adding_sheet_eV": 0.061, "rigid_work_of_separation_J_per_m2": 2.453, "spacing_between_outer_planes_A": 2.012}, "largest_force_eV_per_A": 0.028, "structure_from_learned_potential": {"cell_A": [[6.345, 0.0, 0.0], [0.0, 10.989, 0.0], [0.0, 0.0, 29.745]], "symbols": ["Mo", "S", "S", "Mo", "S", "S", "Mo", "S", "S", "Mo", "S", "S", "Mo", "S", "S", "Mo", "S", "S", "Mo", "S", "S", "Mo", "S", "S", "V", "V", "V", "V", "V", "V", "V", "V", "V", "V", "V", "V", "V", "V", "V", "V", "V", "V", "V", "V", "V", "V", "V", "V", "V", "V", "V", "V", "V", "V", "V", "V", "V", "V", "V", "V", "V", "V", "V", "V", "V", "V", "V", "V", "V", "V", "V", "V", "V", "V", "V", "V", "V", "V", "V", "V", "V", "V", "V", "V", "V", "V", "V", "V", "V", "V"], "positions_A": [[4.464, 4.658, 21.193], [4.484, 6.475, 22.72], [4.571, 6.462, 19.413], [7.625, 4.666, 21.246], [7.625, 6.527, 22.745], [7.644, 6.405, 19.576], [6.045, 7.361, 21.144], [5.97, 9.252, 22.581], [6.047, 9.337, 19.244], [4.386, 10.178, 21.051], [4.392, 11.913, 22.67], [4.298, 11.967, 19.322], [9.234, 7.295, 21.145], [9.174, 9.22, 22.596], [9.136, 9.114, 19.479], [7.568, 10.184, 21.088], [7.558, 11.944, 22.682], [7.548, 12.033, 19.46], [5.954, 12.818, 21.138], [6.008, 14.646, 22.719], [6.066, 14.722, 19.569], [9.165, 12.862, 21.161], [9.236, 14.685, 22.742], [9.187, 14.745, 19.655], [0.071, 0.033, 17.503], [2.372, 1.037, 17.418], [0.6, 3.0, 17.481], [4.664, 2.065, 17.341], [2.875, 3.994, 17.372], [1.131, 5.978, 17.335], [5.166, 4.959, 17.58], [3.388, 7.039, 17.486], [1.7, 9.06, 17.407], [5.729, 7.888, 17.486], [4.098, 10.031, 17.677], [6.056, 9.491, 15.383], [2.019, 10.49, 15.383], [0.288, 1.498, 15.383], [4.326, 0.5, 15.383], [2.596, 2.498, 15.383], [0.865, 4.496, 15.383], [4.903, 3.496, 15.383], [3.172, 5.495, 15.383], [1.442, 7.493, 15.383], [5.479, 6.494, 15.383], [3.749, 8.492, 15.383], [5.768, 7.992, 13.258], [1.73, 8.991, 13.258], [0.0, 0.0, 13.258], [4.037, 9.99, 13.258], [2.307, 0.999, 13.258], [0.577, 2.997, 13.258], [4.614, 1.998, 13.258], [2.884, 3.996, 13.258], [1.154, 5.994, 13.258], [5.191, 4.995, 13.258], [3.461, 6.993, 13.258], [5.479, 6.494, 11.129], [1.442, 7.493, 11.129], [6.056, 9.491, 11.129], [3.749, 8.492, 11.129], [2.019, 10.49, 11.129], [0.288, 1.498, 11.129], [4.326, 0.5, 11.129], [2.596, 2.498, 11.129], [0.865, 4.496, 11.129], [4.903, 3.496, 11.129], [3.172, 5.495, 11.129], [5.191, 4.995, 8.967], [1.154, 5.994, 8.967], [5.768, 7.992, 8.967], [3.461, 6.993, 8.967], [1.73, 8.991, 8.967], [0.0, 0.0, 8.967], [4.037, 9.99, 8.967], [2.307, 0.999, 8.967], [0.577, 2.997, 8.967], [4.614, 1.998, 8.967], [2.884, 3.996, 8.967], [4.903, 3.496, 7.0], [0.865, 4.496, 7.0], [5.479, 6.494, 7.0], [3.172, 5.495, 7.0], [1.442, 7.493, 7.0], [6.056, 9.491, 7.0], [3.749, 8.492, 7.0], [2.019, 10.49, 7.0], [0.288, 1.498, 7.0], [4.326, 0.5, 7.0], [2.596, 2.498, 7.0]]}, "structure_after_dft": {"cell_A": [[6.345, 0.0, 0.0], [0.0, 10.989, 0.0], [0.0, 0.0, 29.745]], "symbols": ["Mo", "S", "S", "Mo", "S", "S", "Mo", "S", "S", "Mo", "S", "S", "Mo", "S", "S", "Mo", "S", "S", "Mo", "S", "S", "Mo", "S", "S", "V", "V", "V", "V", "V", "V", "V", "V", "V", "V", "V", "V", "V", "V", "V", "V", "V", "V", "V", "V", "V", "V", "V", "V", "V", "V", "V", "V", "V", "V", "V", "V", "V", "V", "V", "V", "V", "V", "V", "V", "V", "V", "V", "V", "V", "V", "V", "V", "V", "V", "V", "V", "V", "V", "V", "V", "V", "V", "V", "V", "V", "V", "V", "V", "V", "V"], "positions_A": [[4.426, 4.602, 21.098], [4.457, 6.453, 22.62], [4.511, 6.444, 19.408], [7.602, 4.611, 21.179], [7.593, 6.485, 22.663], [7.609, 6.373, 19.531], [6.03, 7.365, 21.059], [5.948, 9.229, 22.525], [6.008, 9.289, 19.224], [4.34, 10.11, 20.973], [4.387, 11.889, 22.573], [4.276, 11.941, 19.257], [9.198, 7.322, 21.079], [9.159, 9.198, 22.577], [9.1, 9.102, 19.425], [7.58, 10.146, 21.065], [7.554, 11.934, 22.633], [7.552, 11.993, 19.439], [5.976, 12.819, 21.079], [5.986, 14.639, 22.652], [6.044, 14.686, 19.484], [9.136, 12.869, 21.105], [9.213, 14.679, 22.69], [9.154, 14.706, 19.555], [0.067, 0.038, 17.443], [2.337, 1.048, 17.389], [0.591, 3.019, 17.409], [4.67, 2.048, 17.295], [2.847, 3.974, 17.266], [1.125, 6.016, 17.264], [5.138, 4.962, 17.506], [3.399, 7.019, 17.445], [1.726, 9.082, 17.339], [5.744, 7.887, 17.441], [4.102, 10.01, 17.644], [6.056, 9.491, 15.347], [2.019, 10.49, 15.347], [0.288, 1.498, 15.347], [4.326, 0.5, 15.347], [2.596, 2.498, 15.347], [0.865, 4.496, 15.347], [4.903, 3.496, 15.347], [3.172, 5.495, 15.347], [1.442, 7.493, 15.347], [5.479, 6.494, 15.347], [3.749, 8.492, 15.347], [5.768, 7.992, 13.248], [1.73, 8.991, 13.248], [0.0, 0.0, 13.248], [4.037, 9.99, 13.248], [2.307, 0.999, 13.248], [0.577, 2.997, 13.248], [4.614, 1.998, 13.248], [2.884, 3.996, 13.248], [1.154, 5.994, 13.248], [5.191, 4.995, 13.248], [3.461, 6.993, 13.248], [5.479, 6.494, 11.17], [1.442, 7.493, 11.17], [6.056, 9.491, 11.17], [3.749, 8.492, 11.17], [2.019, 10.49, 11.17], [0.288, 1.498, 11.17], [4.326, 0.5, 11.17], [2.596, 2.498, 11.17], [0.865, 4.496, 11.17], [4.903, 3.496, 11.17], [3.172, 5.495, 11.17], [5.191, 4.995, 9.063], [1.154, 5.994, 9.063], [5.768, 7.992, 9.063], [3.461, 6.993, 9.063], [1.73, 8.991, 9.063], [0.0, 0.0, 9.063], [4.037, 9.99, 9.063], [2.307, 0.999, 9.063], [0.577, 2.997, 9.063], [4.614, 1.998, 9.063], [2.884, 3.996, 9.063], [4.903, 3.496, 7.09], [0.865, 4.496, 7.09], [5.479, 6.494, 7.09], [3.172, 5.495, 7.09], [1.442, 7.493, 7.09], [6.056, 9.491, 7.09], [3.749, 8.492, 7.09], [2.019, 10.49, 7.09], [0.288, 1.498, 7.09], [4.326, 0.5, 7.09], [2.596, 2.498, 7.09]]}}], "notes_on_the_results": {"notes": ["a bond in the sheet has changed by over 10%, so the barriers only say where the free sheet's edges would lie"]}, "run_times": ["starting structure from the learned potential PET-MAD, 2 runs (79 to 90 atoms): 55 to 57 s each on 16 vCPUs (AMD EPYC).", "r²SCAN+rVV10 relaxation in our DFT code, 2 runs (79 to 90 atoms): 1,035 to 1,562 s each on 16 vCPUs (Intel Xeon).", "r²SCAN+rVV10 single point in our DFT code, 2 runs (79 to 90 atoms): 177 to 239 s each on 60 vCPUs (AMD EPYC).", "r²SCAN+rVV10 single points on the whole and its two parts in our DFT code, 2 runs (79 to 90 atoms): 128 to 465 s each on 16 vCPUs (AMD EPYC, Intel Xeon)."]}